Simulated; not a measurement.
{"formula": "YCo4Ge6", "space_group": "I-42m", "property": "electric field gradients and quadrupole couplings", "method": {"name": "r²SCAN", "program": "dft", "known_error": "In our tests on 74 crystals, 83 quadrupole couplings of various elements lay typically 10% from the measured ones, and within 25% four times in five, though small ones can be far off."}, "notes": ["The gradients are for atoms at rest. Vzz is the tensor's principal value of largest size. A coupling is the size of eQVzz/h, for the isotope's tabulated quadrupole moment Q (Stone, IAEA, INDC(NDS)-0833, 2021). A site's number counts its element's sites in the structure's order.", "The remaining notes are on the crystal's structure and ground state.", "r²SCAN puts the magnetic metals Cr, Fe and Co too low in energy beside many of their compounds, so one that has been made can seem unstable, most of all where that element is among its competing phases."], "caution": "Some of these results are doubtful; see the notes after them.", "structure": {"cell": {"a": 6.238, "c": 8.497}, "sites": [["Y", "2a", 0, 0, 0], ["Co", "8i", 0.1747, 0.1747, 0.4142], ["Ge", "4c", 0, 0.5, 0], ["Ge", "8i", 0.1777, 0.1777, 0.6959]], "relaxed_in": "r²SCAN", "starting_structure": "a calculated one from the Alexandria database"}, "values": {"sites": {"Y": {"Vzz_1e21_V_per_m2": 9.99, "asymmetry": 0.0}, "Co": {"Vzz_1e21_V_per_m2": -3.42, "asymmetry": 0.13, "Vzz_axis": "at 43° to its shortest bond (to Ge)", "isotope": "59Co", "quadrupole_coupling_size_MHz": 34.7, "highest_NQR_line_MHz": 7.42}, "Ge1": {"Vzz_1e21_V_per_m2": 16.4, "asymmetry": 0.13, "isotope": "73Ge", "quadrupole_coupling_size_MHz": 77.5, "highest_NQR_line_MHz": 12.9}, "Ge2": {"Vzz_1e21_V_per_m2": -16.0, "asymmetry": 0.28, "isotope": "73Ge", "quadrupole_coupling_size_MHz": 75.9, "highest_NQR_line_MHz": 12.6}}}, "ground_state": {"method": "r²SCAN", "program": "dft", "energy_above_hull_meV_per_atom": 18, "magnetic_order": "none"}, "notes_on_the_results": {"notes": ["Among the atoms of Co, Vzz lies along 4 different directions.", "By Löwdin's projections, Co's d orbitals hold 8.04 electrons, and dxy + dx²−y² − (dxz + dyz)/2 − dz² is −0.10, with z along the axis of Vzz. These counts move charge from anions to cations, so they compare only between sites with like neighbours, and to about 0.03 electron. A positive imbalance makes Vzz more positive, but uneven p orbitals, which aren't counted, often outweigh it.", "At Y, Ge1 and Ge2, a coarser mesh of k-points may change the gradient by up to a quarter, or by 0.04 × 10²¹ V/m² where it is small."]}, "run_times": {"this_property": ["r²SCAN single point with electric field gradients (11 atoms, 1,152 k-points): 18 s on 16 vCPUs (AMD EPYC).", "r²SCAN single point with electric field gradients (11 atoms, 8×8×8 k-mesh): 27 s on 4 vCPUs (AMD EPYC).", "r²SCAN single point (11 atoms, 8×8×8 k-mesh): 39 s on 4 vCPUs (AMD EPYC).", "Together these used 9.2 vCPU-minutes."]}}